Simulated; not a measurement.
{"fragment": "SiH3N(CH3)2", "formula": "SiC2H9N", "covered_by": "CH2CHCH2*, 2 in the cell, or 1.7 a nm²", "face": "NiSi(111)", "about": "Part of a network of reactions for the thermal atomic layer deposition of NiSi on itself. The slab was cut from the crystal at rev-vdW-DF2's lattice (a = 5.156, b = 3.364, c = 5.600 Å), and is 8.2 Å thick, with its lowest 57% of atoms held and Ni and Si outermost. In rev-vdW-DF2 it had the lowest surface energy, by only 1 to 3%, of 39 endings of 9 low-index faces that aren't polar, each in its smallest cell, at chemical potentials midway between those of the film's equilibria with its two neighbouring solids. In rev-vdW-DF2's tests of this slab with Cl, CO and an adatom, a finer k-mesh than the energies' moved an energy of adsorption by up to 0.01 eV (0.8%), a wider cell (where the site was the same) by 0.009 eV (0.7%), and more held layers by 0.03 eV (2.3%), where the percentages are of those energies' mean size.", "method": "Plane-wave PAW DFT in our DFT code. rev-vdW-DF2 made the structures and vibrations, from starts that learned potentials proposed, and r²SCAN+rVV10, optB88-vdW and RPBE are single points on those structures. optB88-vdW is close kin to rev-vdW-DF2, so their agreement shows little. RPBE has no dispersion, so it binds large fragments too weakly, to the slab and to each other. A star marks what is adsorbed. Energies are electronic, with no zero-point energy unless they say so. PET-MAD ran with D3 dispersion. The slab is Ni42Si48, with its lowest 51 atoms held, in a cell of 1.16 nm² by 25 Å, with a dipole correction. Its k-mesh is 2×2 shifted for structures and 3×3 shifted for energies, which are extrapolated from a Gaussian smearing of 0.2 eV. Each energy had a search for lower electronic states. rev-vdW-DF2's also tested for a magnet, and the other methods have spin only where it found one. In a bond or a structure the slab's atoms are marked (s) and the layer's (l), and z is from the slab's highest atom under the layer alone. Atoms count as bonded within 1.22 times the sum of their covalent radii plus 0.1 Å, and hollows of different stacking aren't told apart. Wavenumbers are with the slab held still, so by the reduced mass the stretch of a bond to one of its atoms is too low, by up to about half where that atom is much the lighter. The layer is held still too, so the stretch of a heavy atom's bond to one of its light atoms can be several times too low. The layer's copies are spectators, and whatever the equation names is added to them. Every structure has that same count, which stay whole on the slab but are arranged anew, and its energy is taken against the layer alone, as its own search arranged it, which needn't be the lowest way. What is added can squeeze the spectators into the rest of a small cell, which can cost more than on a wide face at this coverage. Only a metal atom that is added, bare or in a complex, may bond to spectators, and not if one of its ligands is their like. Any other bond to one counts as another species, and so as another step. Whether such a layer would form, or last at a process's temperature, isn't tested here.", "the_layer_alone_in_rev-vdW-DF2": {"copies_by_their_bonds": {"C to 1 Si (×3)": 2}}, "known_errors": ["Against 9 binding energies of H, O and small molecules on Ru, Rh and Ir, derived from measurements, the mean absolute error was 0.33 eV (29% of the mean size) in rev-vdW-DF2, 0.49 (43%) in r²SCAN+rVV10, 0.33 (29%) in optB88-vdW and 0.29 (25%) in RPBE. In rev-vdW-DF2, all of them were too strong. RPBE's error is mostly that of NH₃ and two alkanes, which it binds too weakly or not at all. In rev-vdW-DF2, 7 differences between them of over 0.2 eV (0.61 on average) were 25% off, and 100% had the right sign. So rev-vdW-DF2 missed our pass mark (0.2 eV and 25%, with differences under 50% off and 85% right in sign). Trends between faces are barely tested. No measured case had a halogen, a precursor or a large ligand, or was on Mo or a compound.", "That check is of clean faces. Among spectators only two values were checked, water's binding among O on Ru and CO's barrier to burning among O on Rh (with 0.44 of a layer, against the measured 0.5), and the mean absolute error was 0.18 eV (20% of the mean size) in rev-vdW-DF2, 0.33 (37%) in r²SCAN+rVV10, 0.18 (21%) in optB88-vdW and 0.27 (30%) in RPBE. These are too few for a pass.", "A lower arrangement may exist. A fragment that is no step's reactant has seldom had such a start.", "Of 161 random states and tops on covered faces, a search twice as long from another seed found one lower by over 0.1 eV for 29 (18%), by 1.12 eV at most, and only a higher one for 25. It found one for 1 of the 2 that had none.", "In 14 random cases with no spin in the narrower cells, VASP's r²SCAN+rVV10 gave the saddles' heights over their two ends within 0.008 eV of this program's on average (1.0% of their mean size), and 0.04 eV at worst."], "search": "The learned potential PET-MAD relaxed 56 starts, and then 40 changes to the lowest. The starts brought the free molecule down onto the layer or into a hole in it, or took its poses from the clean face, so a lower form may lie behind a barrier. Some were set aside, as it broke up (2 starts). Another learned potential relaxed the lowest again. DFT relaxed 6 of the proposed structures.", "reaction": "SiH3N(CH3)2(g) → SiH3N(CH3)2*", "its_energy_eV": {"covered": {"rev-vdW-DF2": -0.92, "r²SCAN+rVV10": -1.08, "optB88-vdW": -0.86, "RPBE": 0.35, "range": "1.43 eV, 178% of their mean size (0.22 eV without RPBE)", "signs": "differ, but only by RPBE's"}, "clean": {"rev-vdW-DF2": -1.21, "r²SCAN+rVV10": -1.4, "optB88-vdW": -1.24, "RPBE": -0.09}}, "rise_from_the_clean_face_eV": {"rev-vdW-DF2": 0.29, "r²SCAN+rVV10": 0.32, "optB88-vdW": 0.37, "RPBE": 0.44, "range": "0.15 eV, 42% of their mean size (0.08 eV without RPBE)", "signs": "agree"}, "entrance": "PET-MAD pressed the molecule through the layer onto the slab and lifted it off in several ways, and DFT relaxed only the highest point of the lowest one or two, with the height of its centre held and springs that keep its bonds from stretching far, which can raise it. A point whose layer then moved by over 0.8 Å is passed over, so the easiest way in may be lower. It lay 4.4 Å from the slab, and at -0.28 eV against the free molecule in rev-vdW-DF2. So no clear barrier over the gas was seen, but the potential may hide one further in.", "in_rev-vdW-DF2": {"bonded": "N to 1 Si; Si to 1 Ni and 1 Si; H to 1 Ni", "bonded_on_the_clean_face": "N to 1 Si", "bonds_to_the_slab_Å": {"N5–Si(s)": [2.01], "Si10–Ni(s)": [2.36], "Si10–Si(s)": [2.58], "H12–Ni(s)": [1.55]}, "own_bonds_Å": {"C1–N5": 1.49, "N5–C6": 1.49, "N5–Si10": 1.96, "Si10–H11": 1.51, "Si10–H12": 1.8, "Si10–H13": 1.5}, "bader_charge_e": -0.3, "bader_charges_e": {"C1": 0.28, "N5": -1.43, "C6": 0.28, "Si10": 2.12}, "work_function_eV": {"the_layer_alone": 4.2, "with_it": 3.8}, "wavenumbers_cm-1": "84 110 127 212 223 241 254 287 327 342 434 450 476 546 705 796 864 906 946 993 1067 1096 1137 1190 1373 1400 1413 1417 1433 1436 1634 2039 2069 2916 2926 2986 2992 3017 3026", "to_the_nearest_spectators_Å": ["H12–H(l) 2.21", "H7–H(l) 2.56"], "structure_Å": "C1 0.00 0.00 2.65; H2 0.04 -1.03 2.27; H3 0.34 0.01 3.70; H4 -1.04 0.35 2.60; N5 0.87 0.89 1.83; C6 0.78 2.26 2.39; H7 -0.25 2.65 2.25; H8 1.03 2.25 3.46; H9 1.47 2.92 1.85; Si10 2.73 0.27 1.90; H11 2.40 -1.00 2.65; H12 4.33 -0.37 1.38; H13 3.32 1.17 2.96; Si(s) 0.20 0.75 -0.06; Ni(s) 3.82 -0.39 -0.09; Si(s) 3.33 1.91 -0.01; H(l) 5.52 -2.02 2.25; H(l) -2.24 4.25 2.45"}, "notes": ["SiH3N(CH3)2* is bound differently on the clean face (N to 1 Si), so the two faces' values are of unlike states."], "doubts": ["Some of these results are doubtful; see the notes after them."], "notes_on_the_results": {"doubts": ["In rev-vdW-DF2 1 of 6 starts of SiH3N(CH3)2* didn't stay as they were. The lowest of those became SiH2N(CH3)2* + H*, 0.47 eV below the given state, which may be short-lived.", "In rev-vdW-DF2 1 of 5 starts of SiH3N(CH3)2* on the clean face didn't stay as they were. The lowest of those became SiH2N(CH3)2* + H*, 0.48 eV below the given state, which may be short-lived.", "On PET-MAD 13 of 112 starts of SiH3N(CH3)2* on the clean face broke up, so it may split as it lands. Its state is only the lowest that stayed whole."]}, "run_times": ["a search for a fragment's layers with the learned potential PET-MAD (154 atoms): 4,420 s on 16 vCPUs (AMD EPYC).", "anneals by molecular dynamics, and relaxations with a learned potential, and not DFT (106 atoms): 54 s on one shared H100.", "relaxations with a learned potential, and not DFT, 2 runs (106 to 119 atoms): 1 to 2 s each on one shared H100.", "rev-vdW-DF2 relaxation of a slab in our DFT code, 9 runs (106 to 119 atoms): 69 to 548 s each on 16 vCPUs (AMD EPYC, Intel Xeon).", "rev-vdW-DF2 single point on a slab in our DFT code, with a search for lower electronic states, 8 runs (106 to 119 atoms): 37 to 489 s each on 16 vCPUs (AMD EPYC).", "a search for a fragment's poses with the learned potential PET-MAD (103 atoms): 1,214 s on 16 vCPUs (AMD EPYC).", "a search for a fragment's poses among spectators with the learned potential PET-MAD, 2 runs (119 atoms): 1,111 to 1,288 s each on 16 vCPUs (AMD EPYC).", "r²SCAN+rVV10 single point on a slab in our DFT code, with a search for lower electronic states, 4 runs (106 to 119 atoms): 195 to 285 s each on 16 vCPUs (AMD EPYC, Intel Xeon).", "optB88-vdW single point on a slab in our DFT code, with a search for lower electronic states, 4 runs (106 to 119 atoms): 78 to 104 s each on 16 vCPUs (AMD EPYC).", "RPBE single point on a slab in our DFT code, with a search for lower electronic states, 4 runs (106 to 119 atoms): 63 to 87 s each on 16 vCPUs (AMD EPYC).", "rev-vdW-DF2 force constants of an adsorbate by finite differences in our DFT code, 3 runs (119 atoms): 486 to 747 s each on 16 vCPUs (AMD EPYC).", "rev-vdW-DF2 relaxation with a molecule's height held in our DFT code, with the learned potential PET-MAD choosing the steps, 2 runs (119 atoms): 77 to 143 s each on 16 vCPUs (AMD EPYC)."]}